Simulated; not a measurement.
{"material": "amorphous Ga₀.₇Si₀.₃O₁.₆₅ on InGaAs₂", "family": "amorphous insulators on silicon, germanium and other cubic channels", "design": {"channel": "InGaAs2", "host": "Ga", "guest": "Si", "share": 0.3, "nitrogen": 0}, "what": "one cell of amorphous Ga₀.₇Si₀.₃O₁.₆₅", "formula": "Ga32O76Si14", "method": "Quenched from the melt with the learned potential PET-MAD, which also gave the vibrations, and relaxed with its cell in r²SCAN (our DFT code). The gap with vibrations is from one snapshot, so its difference from the gap at rest is noisy. A gap is at Γ. It passes over one filled level for every 20 anions, and up to as many empty ones that are spread over fewer than ten atoms. The optical permittivity is from r²SCAN in VASP.", "check_against_measurements": {"summary": "This method failed its check, against internal photoemission from one group on 12 channels and photoemission from seven groups on silicon. Between channels, a change in the insulator's conduction edge over the channel's valence edge was 0.68 eV off (root mean square), where 0.5 was allowed and predicting no change gives 0.70. A change of insulator was 0.69 eV off for electrons, against 0.64, and 0.87 for holes, against 0.92. Without silica, both were about twice as far off as predicting no change. Against internal photoemission, the conduction edges of insulators other than silica lay 0.5 eV too low on silicon, on average, and 0.5 eV too high on germanium. Barriers for holes were 0.7 eV too high on average, and Al₂O₃'s and HfO₂'s on silicon 0.9 to 2.3 eV too high. Nine of the alloy channels weren't compared, SiGe among them. The channel's gap, which the barrier for electrons subtracts, is unchecked, as are the density, the permittivity and the bonds.", "properties": {}}, "caveats": ["By our own rule, a cell is partly crystallised if its cations' strongest Bragg peak is over half a perfect crystal's. Glassy ones have 0.15 to 0.4 of it, and some lie between.", "The hybrid's gaps of these glasses can miss those of real films by about 2 eV either way. Silica's is 9.9 eV against a measured 8.9 (Afanas'ev and Stesmans, 2000)."], "quench_ps": 14.4, "partly_crystallised": false, "density_g_cm3": 3.712, "optical_permittivity_zz": 2.72, "gap_ev": {"r2scan": 3.21, "hse06": 4.383, "dielectric_dependent_pbe0": 6.329, "dielectric_dependent_pbe0_with_vibrations": 6.211}, "cations": {"Ga": {"anions_around": 4.219, "median_bond_angstrom": 1.869}, "Si": {"anions_around": 4.0, "median_bond_angstrom": 1.619}}, "largest_force_left_ev_angstrom": 0.019, "structure_from_learned_potential": {"lattice_angstrom": [[11.997, 0.0, 0.0], [0.0, 11.997, 0.0], [0.0, 0.0, 11.997]], "sites_fractional": [["Ga", 0.1511, 0.9737, 0.9352], ["O", 0.8373, 0.5585, 0.4792], ["O", 0.7942, 0.3619, 0.8395], ["O", 0.6469, 0.6166, 0.3952], ["Si", 0.4887, 0.48, 0.9267], ["Ga", 0.4548, 0.915, 0.5124], ["O", 0.1354, 0.8225, 0.9649], ["Si", 0.9189, 0.5984, 0.3634], ["Ga", 0.1009, 0.4763, 0.0184], ["Ga", 0.9958, 0.082, 0.7304], ["Si", 0.6997, 0.8888, 0.2065], ["O", 0.1582, 0.0324, 0.2744], ["O", 0.4279, 0.0485, 0.4472], ["O", 0.0167, 0.0838, 0.4414], ["O", 0.0545, 0.0398, 0.0317], ["Ga", 0.6486, 0.0818, 0.9277], ["Ga", 0.084, 0.4517, 0.5048], ["O", 0.3696, 0.4487, 0.8701], ["Ga", 0.5327, 0.5322, 0.678], ["Si", 0.3237, 0.8486, 0.7552], ["O", 0.7401, 0.8261, 0.0945], ["Si", 0.765, 0.6829, 0.8288], ["O", 0.3432, 0.8546, 0.2361], ["O", 0.4554, 0.6704, 0.2274], ["O", 0.245, 0.1664, 0.4458], ["O", 0.5755, 0.9075, 0.5989], ["O", 0.8485, 0.9357, 0.4801], ["O", 0.6644, 0.1937, 0.0359], ["O", 0.0208, 0.951, 0.8003], ["O", 0.6678, 0.7241, 0.7529], ["O", 0.8831, 0.3448, 0.2844], ["O", 0.6515, 0.5016, 0.5902], ["O", 0.4605, 0.5664, 0.0228], ["Ga", 0.8969, 0.6262, 0.6144], ["O", 0.8464, 0.7917, 0.8651], ["O", 0.9458, 0.5041, 0.9979], ["O", 0.3391, 0.8507, 0.6209], ["O", 0.2557, 0.4993, 0.1789], ["O", 0.8594, 0.5788, 0.2468], ["Ga", 0.3667, 0.4182, 0.4874], ["Si", 0.4553, 0.8019, 0.1821], ["O", 0.6889, 0.2615, 0.2411], ["O", 0.6431, 0.9279, 0.8969], ["Si", 0.1641, 0.7125, 0.8984], ["Ga", 0.505, 0.6528, 0.3725], ["Ga", 0.2691, 0.9683, 0.1816], ["O", 0.2696, 0.7352, 0.8089], ["Ga", 0.358, 0.6926, 0.5478], ["Ga", 0.2494, 0.1035, 0.7313], ["Si", 0.7706, 0.2977, 0.3465], ["O", 0.787, 0.1948, 0.4289], ["O", 0.492, 0.0558, 0.9704], ["O", 0.7211, 0.0213, 0.2012], ["O", 0.9452, 0.1808, 0.838], ["Ga", 0.1444, 0.6184, 0.6797], ["O", 0.8692, 0.127, 0.6467], ["O", 0.1197, 0.1122, 0.6467], ["Ga", 0.86, 0.0839, 0.4961], ["Ga", 0.3723, 0.1177, 0.0424], ["O", 0.5673, 0.8612, 0.2308], ["O", 0.0397, 0.4255, 0.1601], ["O", 0.7072, 0.4012, 0.4037], ["O", 0.4379, 0.7761, 0.4417], ["Ga", 0.8797, 0.4699, 0.1425], ["Ga", 0.2403, 0.1712, 0.2892], ["O", 0.9784, 0.9097, 0.306], ["Ga", 0.7638, 0.154, 0.1473], ["Ga", 0.4034, 0.5313, 0.1586], ["O", 0.1378, 0.2792, 0.2665], ["O", 0.8099, 0.0377, 0.9672], ["O", 0.3992, 0.4364, 0.649], ["O", 0.2009, 0.4898, 0.7326], ["Si", 0.2227, 0.2612, 0.906], ["O", 0.8441, 0.5917, 0.7575], ["Si", 0.3104, 0.4204, 0.7541], ["O", 0.4508, 0.8549, 0.8064], ["Ga", 0.9915, 0.2663, 0.2018], ["Ga", 0.1062, 0.1893, 0.5141], ["O", 0.5026, 0.4374, 0.2279], ["Si", 0.6997, 0.5187, 0.4676], ["O", 0.9541, 0.1207, 0.2418], ["O", 0.2142, 0.6604, 0.5564], ["O", 0.4165, 0.5586, 0.4571], ["Ga", 0.8406, 0.4974, 0.8917], ["O", 0.0249, 0.545, 0.6103], ["Ga", 0.4984, 0.9014, 0.9457], ["Ga", 0.9422, 0.1196, 0.9819], ["O", 0.7438, 0.6084, 0.9367], ["Ga", 0.8131, 0.2185, 0.7665], ["O", 0.1805, 0.1353, 0.8684], ["Ga", 0.7785, 0.8883, 0.9664], ["O", 0.9317, 0.7274, 0.4012], ["O", 0.7467, 0.4157, 0.0775], ["O", 0.1291, 0.3443, 0.9494], ["O", 0.891, 0.2295, 0.0799], ["Ga", 0.6857, 0.3149, 0.9406], ["O", 0.3228, 0.2487, 0.9943], ["O", 0.5517, 0.3728, 0.9902], ["Ga", 0.9676, 0.8148, 0.7634], ["O", 0.4241, 0.2779, 0.4735], ["O", 0.5688, 0.5053, 0.8213], ["O", 0.2693, 0.2914, 0.7773], ["O", 0.2203, 0.4263, 0.4306], ["Si", 0.3738, 0.1568, 0.506], ["O", 0.6733, 0.1908, 0.8196], ["O", 0.0684, 0.6961, 0.7955], ["O", 0.0352, 0.5252, 0.3726], ["Ga", 0.5547, 0.7988, 0.6959], ["O", 0.7664, 0.8327, 0.3091], ["O", 0.0322, 0.3145, 0.5329], ["Ga", 0.1582, 0.4422, 0.2779], ["O", 0.9155, 0.7726, 0.631], ["O", 0.4535, 0.8069, 0.0489], ["O", 0.2794, 0.9917, 0.0316], ["Si", 0.8784, 0.8517, 0.3795], ["O", 0.3603, 0.1311, 0.6368], ["Si", 0.0255, 0.0337, 0.3114], ["Ga", 0.6155, 0.3811, 0.1523], ["O", 0.2551, 0.9579, 0.7963], ["O", 0.4702, 0.6705, 0.6557], ["O", 0.3478, 0.1131, 0.2], ["O", 0.172, 0.6002, 0.9684]]}, "structure_after_r2scan": {"lattice_angstrom": [[12.297, 0.062, 0.514], [0.062, 11.593, 0.04], [0.514, 0.04, 12.074]], "sites_fractional": [["Ga", 0.1534, 0.9768, 0.9454], ["O", 0.8328, 0.5216, 0.4702], ["O", 0.7835, 0.3729, 0.836], ["O", 0.6517, 0.6151, 0.4079], ["Si", 0.4611, 0.4663, 0.9122], ["Ga", 0.4721, 0.9177, 0.5105], ["O", 0.131, 0.8221, 0.9739], ["Si", 0.9145, 0.5818, 0.3735], ["Ga", 0.083, 0.4751, 0.0157], ["Ga", 0.9989, 0.0824, 0.7379], ["Si", 0.7078, 0.8726, 0.2079], ["O", 0.1614, 0.0176, 0.2785], ["O", 0.4369, 0.0476, 0.4394], ["O", 0.0181, 0.0742, 0.45], ["O", 0.0712, 0.0647, 0.0459], ["Ga", 0.617, 0.1239, 0.9361], ["Ga", 0.0763, 0.4538, 0.5139], ["O", 0.3484, 0.4757, 0.8532], ["Ga", 0.5176, 0.5202, 0.6529], ["Si", 0.3314, 0.8497, 0.7615], ["O", 0.7508, 0.8155, 0.0905], ["Si", 0.7558, 0.7029, 0.8092], ["O", 0.3592, 0.8432, 0.2301], ["O", 0.4745, 0.6513, 0.2229], ["O", 0.2461, 0.1571, 0.4428], ["O", 0.5872, 0.903, 0.5909], ["O", 0.8336, 0.9325, 0.4853], ["O", 0.6652, 0.2078, 0.0476], ["O", 0.0201, 0.9642, 0.8331], ["O", 0.6377, 0.7636, 0.8106], ["O", 0.8835, 0.3476, 0.2868], ["O", 0.644, 0.4707, 0.5869], ["O", 0.4539, 0.5486, 0.0154], ["Ga", 0.9181, 0.6921, 0.5924], ["O", 0.8401, 0.8051, 0.8558], ["O", 0.9351, 0.507, 0.0144], ["O", 0.3546, 0.8541, 0.6271], ["O", 0.2771, 0.4913, 0.2047], ["O", 0.8765, 0.5918, 0.2523], ["Ga", 0.3548, 0.4233, 0.4783], ["Si", 0.4744, 0.7889, 0.1785], ["O", 0.7099, 0.2378, 0.2433], ["O", 0.6547, 0.9683, 0.9166], ["Si", 0.1663, 0.7099, 0.9051], ["Ga", 0.5195, 0.6534, 0.3678], ["Ga", 0.2779, 0.9549, 0.181], ["O", 0.2767, 0.7331, 0.8178], ["Ga", 0.3668, 0.6993, 0.5495], ["Ga", 0.2451, 0.1001, 0.7251], ["Si", 0.7717, 0.2865, 0.3472], ["O", 0.7953, 0.1964, 0.4427], ["O", 0.4766, 0.0691, 0.9573], ["O", 0.7178, 0.0096, 0.207], ["O", 0.9459, 0.1919, 0.8419], ["Ga", 0.1344, 0.6286, 0.6751], ["O", 0.8746, 0.1205, 0.6606], ["O", 0.1217, 0.1053, 0.6467], ["Ga", 0.8637, 0.0824, 0.5104], ["Ga", 0.3551, 0.1234, 0.0371], ["O", 0.5797, 0.8353, 0.2396], ["O", 0.0497, 0.424, 0.1635], ["O", 0.6908, 0.3902, 0.3889], ["O", 0.4496, 0.7801, 0.4379], ["Ga", 0.8812, 0.4653, 0.1641], ["Ga", 0.2368, 0.1648, 0.2894], ["O", 0.9818, 0.8942, 0.3179], ["Ga", 0.774, 0.1335, 0.1312], ["Ga", 0.4193, 0.5086, 0.1611], ["O", 0.1316, 0.2731, 0.2798], ["O", 0.8335, 0.0469, 0.9992], ["O", 0.3865, 0.4358, 0.639], ["O", 0.1833, 0.4876, 0.7198], ["Si", 0.2087, 0.2622, 0.9035], ["O", 0.7975, 0.6695, 0.6837], ["Si", 0.2943, 0.428, 0.7458], ["O", 0.4517, 0.8675, 0.8073], ["Ga", 0.9969, 0.2594, 0.2058], ["Ga", 0.1061, 0.1835, 0.5148], ["O", 0.5084, 0.3936, 0.2018], ["Si", 0.7001, 0.5027, 0.4654], ["O", 0.9603, 0.1119, 0.2544], ["O", 0.2259, 0.6707, 0.5618], ["O", 0.4262, 0.559, 0.4588], ["Ga", 0.8097, 0.4764, 0.9518], ["O", 0.017, 0.5702, 0.6045], ["Ga", 0.5157, 0.9055, 0.9353], ["Ga", 0.9615, 0.1329, 0.9852], ["O", 0.7484, 0.6004, 0.8968], ["Ga", 0.8187, 0.2221, 0.7792], ["O", 0.1739, 0.1346, 0.8639], ["Ga", 0.7798, 0.9045, 0.9707], ["O", 0.9108, 0.7164, 0.4336], ["O", 0.7479, 0.436, 0.095], ["O", 0.1079, 0.3437, 0.9382], ["O", 0.902, 0.2373, 0.0901], ["Ga", 0.6343, 0.3555, 0.8323], ["O", 0.2936, 0.2552, 0.9974], ["O", 0.5187, 0.3406, 0.9389], ["Ga", 0.9824, 0.8236, 0.7863], ["O", 0.4162, 0.2817, 0.4571], ["O", 0.5534, 0.489, 0.7992], ["O", 0.2699, 0.2942, 0.7791], ["O", 0.2135, 0.4283, 0.4378], ["Si", 0.3719, 0.1564, 0.4949], ["O", 0.6676, 0.1982, 0.8009], ["O", 0.0741, 0.6954, 0.8099], ["O", 0.0357, 0.5208, 0.3767], ["Ga", 0.5594, 0.7978, 0.6961], ["O", 0.7762, 0.8195, 0.3069], ["O", 0.0299, 0.3108, 0.5469], ["Ga", 0.1574, 0.4399, 0.28], ["O", 0.9913, 0.814, 0.6382], ["O", 0.4886, 0.8077, 0.0472], ["O", 0.2805, 0.9827, 0.0313], ["Si", 0.8702, 0.8475, 0.385], ["O", 0.3554, 0.1348, 0.627], ["Si", 0.0299, 0.0225, 0.3195], ["Ga", 0.6339, 0.336, 0.1448], ["O", 0.2518, 0.9563, 0.7976], ["O", 0.4776, 0.6708, 0.6528], ["O", 0.3445, 0.1089, 0.1934], ["O", 0.1696, 0.5945, 0.9764]]}, "run_times": ["r²SCAN and HSE06 on the channel's crystal in our DFT code (8 atoms): 279 s on 16 vCPUs (AMD EPYC).", "melt, quench and vibrations of the glass with PET-MAD, 6 runs (122 atoms): 1,129 to 1,487 s each on 4 vCPUs (Intel Xeon).", "r²SCAN relaxation of the glass in our DFT code, 6 runs (122 atoms): 143 to 1,063 s each on 16 vCPUs (AMD EPYC, Intel Xeon).", "levels of the glass in our DFT code, once with HSE06 and twice with dielectric-dependent PBE0, 6 runs (122 atoms): 358 to 1,308 s each on 16 vCPUs (AMD EPYC, Intel Xeon).", "melt and quench of the insulator on the channel with PET-MAD, 10 runs (267 atoms): 806 to 2,492 s each on 16 vCPUs (AMD EPYC, Intel Xeon).", "r²SCAN relaxation of the stack in our DFT code, 10 runs (267 atoms): 362 to 891 s each on 16 vCPUs (AMD EPYC, Intel Xeon)."]}